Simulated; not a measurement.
{"formula": "CaMg5P4", "space_group": "P-3m1", "property": "lattice thermal conductivity", "of": {"temperature_K": 300}, "method": {"name": "the phonons' Boltzmann equation with three-phonon, four-phonon and isotope scattering, and wave-like tunnelling between branches, on forces from r²SCAN", "program": "The DFT code, phono3py 4.13 and FourPhonon 1.3, with our own scripts for the force constants", "known_error": "In our test of r²SCAN near 300 K on 44 crystals that are bonded in three dimensions, it lay typically 13% above single crystals' measured values and 50% above polycrystals', and one in ten was off by a factor of 2."}, "notes": ["Ca and Mg are ordered here on sites with like surroundings, over which a real sample may mix them at random. The conductivity is the ordered model's. Scattering by disorder is left out, so the disordered alloy's may be several times lower, above all where it mixes unlike masses.", "The conductivity is a mean over directions, for the perfect lattice as it is at 0 K, whether or not that survives to this temperature.", "The force constants were fitted to the forces in 96 randomly displaced supercells, with Born charges found by perturbation theory with r²SCAN.", "The strongest bonds set the cubic forces' share, which says little of a loosely held atom.", "The carriers' medians are weighted by the heat that each mode carries, and that of the free path needn't be the product of the other two. These medians follow whichever modes still carry the heat, so more scattering can raise them.", "Branches are counted from the lowest at each wavevector.", "The phonons' mesh has 845 wavevectors, and a listed mode's share of the heat is that of all its equivalent wavevectors together. The modes nearest Γ also stand for the longer waves that the mesh misses, so their shares, and those of the lowest frequencies, depend on the mesh.", "Tunnelling between branches is in the conductivity, and is left out of the shares of the heat and of the medians.", "An element's sites are numbered in the order in which the structure lists them.", "Wavevectors q are in the reciprocal axes of the conventional cell.", "The remaining notes are on the crystal's structure and ground state.", "The gap in r²SCAN is typically 20 to 30% too narrow, by our tests."], "values": {"conductivity_W_per_m_K": 3.0, "conductivity_by_axis_W_per_m_K": {"a": 3.1, "b": 3.1, "c": 2.8}, "isotopically_pure_conductivity_W_per_m_K": 3.0, "conductivity_in_100_nm_grains_W_per_m_K": 2.4, "conductivity_by_axis_within_one_100_nm_grain_W_per_m_K": {"a": 2.5, "b": 2.5, "c": 2.1}, "frequency_below_which_heat_is_carried_in_100_nm_grains_cm-1": {"50%": 107, "90%": 267}, "percent_of_heat_by_the_lowest_three_branches_in_100_nm_grains": 39, "lattice_thermal_diffusivity_mm2_per_s": 1.7, "isochoric_heat_capacity_MJ_per_m3_K": 1.8, "heat_carriers": {"median_free_path_nm": 15, "median_speed_km_per_s": 3.9, "median_lifetime_ps": 3.0, "percent_of_heat_capacity_that_carries_half_the_heat": 1.1}, "frequency_below_which_heat_is_carried_cm-1": {"50%": 90, "90%": 218}, "percent_of_heat_by_frequency_cm-1": {"0 to 50": 21, "50 to 100": 34, "100 to 150": 22, "150 to 200": 10, "200 to 250": 4, "250 to 300": 3, "300 to 350": 2, "over 350": 3}, "percent_of_heat_by_branch": {"1": 13, "2": 17, "3": 19, "4": 11, "5": 8, "6": 6, "7 to 30": 26}, "modes_that_carry_the_most_heat": [{"branch": 3, "at": "q = (1/13, 0, 0)", "equivalent_wavevectors": 6, "frequency_cm-1": 51, "speed_km_per_s": 7.2, "lifetime_ps": 11, "percent_of_heat": 6.0}, {"branch": 1, "at": "q = (1/13, 0, 1/5)", "equivalent_wavevectors": 6, "frequency_cm-1": 38, "speed_km_per_s": 4.3, "lifetime_ps": 33, "percent_of_heat": 5.1}, {"branch": 2, "at": "q = (1/13, 0, 1/5)", "equivalent_wavevectors": 6, "frequency_cm-1": 39, "speed_km_per_s": 4.4, "lifetime_ps": 30, "percent_of_heat": 5.0}, {"branch": 3, "at": "q = (0, 1/13, 1/5)", "equivalent_wavevectors": 6, "frequency_cm-1": 64, "speed_km_per_s": 7.2, "lifetime_ps": 8.2, "percent_of_heat": 3.6}, {"branch": 3, "at": "q = (0, 0, 1/5)", "equivalent_wavevectors": 2, "frequency_cm-1": 34, "speed_km_per_s": 6.8, "lifetime_ps": 26, "percent_of_heat": 2.9}, {"branch": 1, "at": "q = (1/13, 0, 0)", "equivalent_wavevectors": 6, "frequency_cm-1": 27, "speed_km_per_s": 4.0, "lifetime_ps": 14, "percent_of_heat": 2.4}, {"branch": 2, "at": "q = (0, 1/13, 2/5)", "equivalent_wavevectors": 6, "frequency_cm-1": 53, "speed_km_per_s": 4.2, "lifetime_ps": 14, "percent_of_heat": 1.6}, {"branch": 2, "at": "q = (1/13, 1/13, 0)", "equivalent_wavevectors": 6, "frequency_cm-1": 57, "speed_km_per_s": 4.4, "lifetime_ps": 11, "percent_of_heat": 1.5}], "heat_capacity_weighted_anharmonic_linewidth_percent_of_frequency": 3.0, "cubic_forces_at_classical_thermal_displacements_percent_of_harmonic": 19, "four_phonon_percent_of_heat_carrying_phonons_scattering": 15, "tunnelling_percent_of_conductivity": 10}, "structure": {"cell": {"a": 4.188, "c": 13.488}, "sites": [["Ca", "1a", 0, 0, 0], ["Mg", "1b", 0, 0, 0.5], ["Mg", "2d", "1/3", "2/3", 0.1894], ["Mg", "2d", "1/3", "2/3", 0.6709], ["P", "2d", "1/3", "2/3", 0.3864], ["P", "2d", "1/3", "2/3", 0.8684]], "relaxed_in": "r²SCAN", "starting_structure": "a calculated one, made by putting other elements into a structure from the Materials Project or the Crystallography Open Database and relaxing it with the learned potential PET-OMat"}, "ground_state": {"method": "r²SCAN", "program": "dft", "energy_above_hull_meV_per_atom": 21, "magnetic_order": "none"}, "notes_on_the_results": {"notes": ["The conductivity would be 20% higher without four-phonon scattering, and 1% lower in the relaxation-time approximation.", "Our own correction for the longest sound waves, which phono3py's mesh samples poorly, gives 11% of the conductivity.", "The grains' walls are taken to scatter every phonon. The conductivity in grains includes 0.29 W/(m K) of tunnelling, which was calculated again with the walls' scattering added to the modes' widths. The values by axis within one grain include tunnelling.", "Tunnelling isn't calculated again for the mean values without four-phonon scattering and with one isotope of each element, but is held at 0.29 W/(m K).", "By the fitted force constants, the lowest optical mode at Γ is 89 cm⁻¹, moving the atoms mostly perpendicular to c, with 55% of its kinetic energy on P (33% on P1 and 22% on P2) and 45% on Mg (25% on Mg3 and 21% on Mg2); and the lowest mode of the waves that double the cell, at A, is 44 cm⁻¹, moving the atoms mostly perpendicular to c, with 44% of its kinetic energy on P (30% on P2 and 14% on P1), 33% on Mg (22% on Mg2 and 12% on Mg3) and 23% on Ca. A mode can be low because its atoms are heavy, so these shares needn't show which atom is held most loosely.", "A separate calculation of its harmonic spectrum, by frozen waves, found no imaginary mode at its own wavevectors."]}, "run_times": {"this_property": ["Drawing of randomly displaced supercells: 1 s on 4 vCPUs (AMD EPYC).", "r²SCAN single point, 96 runs: from 6 s (30 atoms, 18 k-points) to 18 s (50 atoms, 24 k-points) on 16 vCPUs, summing to 16 min.", "r²SCAN single point, 4 runs (40 atoms, 2×2×2 k-mesh): 15 to 16 s each on 4 vCPUs (AMD EPYC), summing to 63 s.", "r²SCAN DFPT permittivity and Born charges with their ground state (10 atoms, 98 k-points, further k-points of its own for the field's response): 18 s on 16 vCPUs (AMD EPYC).", "phono3py and FourPhonon, phonon Boltzmann transport with three-phonon scattering and randomly sampled four-phonon processes, after a fit of force constants to given forces (10 atoms, 845 three-phonon q-points): 3.5 min on 16 vCPUs (AMD EPYC).", "Together these used 5.3 vCPU-hours."]}}